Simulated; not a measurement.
{"fragment": "Ti(CH3CH(CH2)CH3)F3", "formula": "TiC4H9F3", "abbreviations": {"CH3CH(CH2)CH3": "isobutyl, C4H9"}, "face": "γ-TiAl(110)", "about": "Part of a network of reactions for the thermal atomic layer deposition of TiAl on itself. The slab was cut from the crystal at rev-vdW-DF2's lattice (a = 2.808, c = 4.064 Å), and is 8.4 Å thick, with its lowest 57% of atoms held and Al outermost. Its indices are those of the usual four-atom cell, whose a is √2 times that one. In rev-vdW-DF2 it had the lowest surface energy, by only 1 to 3%, of 8 endings of 5 low-index faces that aren't polar, each in its smallest cell, at chemical potentials midway between those of the film's equilibria with its two neighbouring solids. In rev-vdW-DF2's tests of this slab with Cl, CO and an adatom, a finer k-mesh than the energies' moved an energy of adsorption by up to 0.02 eV (1.3%), a wider cell (where the site was the same) by 0.02 eV (1.4%), and more held layers by 0.09 eV (6.0%), where the percentages are of those energies' mean size. The film is taken to be this form of the crystal, though it may grow in another, or be amorphous. The clean slab has no moment in rev-vdW-DF2, but r²SCAN+rVV10 has a magnetic state that is 5 meV an atom lower, which isn't used.", "method": "Plane-wave PAW DFT. rev-vdW-DF2 made the structures and vibrations, from starts that learned potentials proposed, and r²SCAN+rVV10, optB88-vdW and RPBE are single points on those structures. optB88-vdW is close kin to rev-vdW-DF2, so their agreement shows little, and RPBE has no dispersion, so it binds large fragments too weakly. A star marks what is adsorbed. Each fragment is alone in its cell on a clean face, where a film that grows is crowded and rough. Energies are electronic, with no zero-point energy unless they say so. The slab is Al48Ti36, with its lowest 48 atoms held, in a cell of 1.37 nm² by 27.5 Å, with a dipole correction. Its k-mesh is 2×2 shifted for structures and 3×3 for energies, which are extrapolated from a Gaussian smearing of 0.2 eV. Each energy had a search for lower electronic states. rev-vdW-DF2's also tested for a magnet, and the other methods have spin only where it found one. Free molecules and solids were relaxed in rev-vdW-DF2 too, in cells and meshes of their own, and each method has one cutoff for them and the slab. Atoms count as bonded within 1.22 times the sum of their covalent radii plus 0.1 Å, and hollows of different stacking aren't told apart. Wavenumbers are with the slab held still, so by the reduced mass the stretch of a bond to one of its atoms is too low, by up to about half where that atom is much the lighter.", "search": "The learned potential PET-MAD relaxed 112 starts, which were made by docking it at random sites. It then tried 96 changes to the lowest. Another learned potential relaxed 144 more starts. DFT relaxed 5 of the proposed structures.", "known_errors": ["Against 9 binding energies of H, O and small molecules on Ru, Rh and Ir, derived from measurements, the mean absolute error was 0.33 eV (29% of the mean size) in rev-vdW-DF2, 0.49 (43%) in r²SCAN+rVV10, 0.33 (29%) in optB88-vdW and 0.29 (25%) in RPBE. In rev-vdW-DF2, all of them were too strong. RPBE's error is mostly that of NH₃ and two alkanes, which it binds too weakly or not at all. In rev-vdW-DF2, 7 differences between them of over 0.2 eV (0.61 on average) were 25% off, and 100% had the right sign. So rev-vdW-DF2 missed our pass mark (0.2 eV and 25%, with differences under 50% off and 85% right in sign). Trends between faces are barely tested. No measured case had a halogen, a precursor or a large ligand, or was on Mo or a compound.", "In all 26 whole reactions that were checked against tabulated enthalpies (of metal halides, carbonyls and RuO₄), all four methods put the way from the gaseous precursor to the film too far uphill, by a mean 1.6 to 1.9 eV a molecule (47% to 57% of the mean size). Their spread doesn't show this error, and how it's shared among the steps is unknown.", "A random 75 early fragments were searched again, about three times as hard and from another seed. In rev-vdW-DF2 that found a state over 0.1 eV lower (3% of a mean formation energy) in 6 of them, by at most 0.8 eV. The larger ones among them had had about 50 to 65 starts on PET-MAD, where later ones have 112."], "first_starts_that_became_something_else_on_PET-MAD": {"Ti(CH3CH(CH2)CH3)F2* + F*": 6}, "formation_energy_eV": {"reaction": "Ti(solid) + 4 CH4(g) + 3 HF(g) → Ti(CH3CH(CH2)CH3)F3* + 5 H2(g)", "rev-vdW-DF2": -4.16, "r²SCAN+rVV10": -4.48, "optB88-vdW": -4.56, "RPBE": -2.27, "range": "2.29 eV, 59% of their mean size (0.40 eV without RPBE)", "signs": "agree"}, "in_rev-vdW-DF2": {"bonded": "Ti to 4 Al and 1 Ti; C to 1 Al; F to 1 Al (×3)", "bonds_to_the_slab_Å": {"Ti1–Ti(s)": [2.7], "Ti1–Al(s)": [2.75, 2.83, 2.84, 2.85], "C2–Al(s)": [2.29], "F15–Al(s)": [1.85], "F16–Al(s)": [1.85], "F17–Al(s)": [1.85]}, "own_bonds_Å": {"Ti1–C2": 2.25, "Ti1–C5": 2.64, "C2–C5": 1.54, "C5–C7": 1.53, "C5–C11": 1.53, "Ti1–F15": 2.03, "Ti1–F16": 2.01, "Ti1–F17": 2.05}, "bader_charge_e": -1.88, "bader_charges_e": {"Ti1": 1.27, "C2": -0.63, "C5": 0.05, "C7": 0.03, "C11": 0.03, "F15": -0.86, "F16": -0.86, "F17": -0.86}, "work_function_eV": {"clean": 4.29, "with_it": 4.09}, "d_band_centre_of_the_bonded_atoms_when_clean_eV": 1.13, "largest_move_of_a_slab_atom_Å": 0.16, "poses_and_their_eV_above_it_on_the_structures_mesh": [["Ti to 4 Al and 1 Ti; C to 1 Al; F to 1 Al (×3)", 0.0], ["Ti to 4 Al and 1 Ti; C to 1 Al; F to 1 Al (×3)", 0.08]], "structure_Å": "Ti1 0.00 0.00 1.43; C2 1.34 1.58 2.31; H3 2.40 1.90 2.32; H4 0.74 2.50 2.20; C5 1.05 0.91 3.67; H6 0.30 0.07 3.58; C7 2.31 0.28 4.28; H8 3.02 1.08 4.53; H9 2.07 -0.27 5.20; H10 2.79 -0.41 3.58; C11 0.38 1.90 4.64; H12 1.06 2.74 4.83; H13 0.15 1.41 5.60; H14 -0.55 2.29 4.22; F15 -1.51 1.28 1.88; F16 1.41 -1.37 1.86; F17 -1.46 -1.36 1.90; Ti(s) -0.03 -0.03 -1.27; Al(s) 2.02 -1.48 0.11; Al(s) -2.07 -1.48 0.16; Al(s) 2.00 1.36 0.13; Al(s) -2.10 1.39 0.12"}, "run_times": ["a search for a fragment's poses with the learned potential PET-MAD (101 atoms): 772 s on 16 vCPUs (AMD EPYC).", "relaxations with a learned potential, and not DFT (101 atoms): 24 s on one shared H100.", "rev-vdW-DF2 relaxation of a slab, 6 runs (84 to 101 atoms): 24 to 494 s each on 16 vCPUs (AMD EPYC, Intel Xeon).", "rev-vdW-DF2 single point on a slab, with a search for lower electronic states, 3 runs (84 to 101 atoms): 22 to 420 s each on 16 vCPUs (AMD EPYC).", "r²SCAN+rVV10 single point on a slab, with a search for lower electronic states, 2 runs (84 to 101 atoms): 122 to 351 s each on 16 vCPUs (AMD EPYC, Intel Xeon).", "optB88-vdW single point on a slab, with a search for lower electronic states, 2 runs (84 to 101 atoms): 37 to 69 s each on 16 vCPUs (AMD EPYC).", "RPBE single point on a slab, with a search for lower electronic states, 2 runs (84 to 101 atoms): 27 to 47 s each on 16 vCPUs (AMD EPYC).", "rev-vdW-DF2 force constants of an adsorbate by finite differences in the DFT code, 3 runs (101 atoms): 452 to 2,285 s each on 16 vCPUs (AMD EPYC, Intel Xeon)."]}